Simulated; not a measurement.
{"formula": "TlCu(SO4)2", "space_group": "P-3", "property": "magnetic ground state among collinear orders", "method": {"name": "r²SCAN", "program": "dft", "known_error": "On insulators without a U in our tests, it told rightly whether a magnet has a net moment or is an antiferromagnet in 124 of 135, missed measured ordered moments by 0.4 μB on average, and gave an order to 9 of 22 that really have none. Its competing phases and elements may have used any of our builds. Put on one zero, their energies agreed within 0.13 meV per atom in nine of ten, but about one magnetic run in fifty ended in another state."}, "notes": ["The moments are spins alone, and a site's is that within a sphere whose radius is about 0.4 of its atom's shortest bond.", "A label such as O1 counts that element's sites, in the structure's order.", "The values with spin–orbit coupling rest on a further run, with no atom moved and the spins started along c. All the others leave it out.", "r²SCAN binds monovalent Cu in oxides too weakly against divalent Cu and the metal, by about 0.1 eV for each Cu atom in our test against measurement. So it makes Cu₂O unstable against CuO and Cu, though the real one is stable."], "caution": "Some of these results are doubtful; see the notes after them.", "structure": {"cell": {"a": 4.741, "c": 8.404}, "sites": [["Tl", "1a", 0, 0, 0], ["Cu", "1b", 0, 0, 0.5], ["S", "2d", "1/3", "2/3", 0.3016], ["O", "2d", "1/3", "2/3", 0.1274], ["O", "6g", 0.0514, 0.3561, 0.3581]], "relaxed_in": "r²SCAN", "starting_structure": "a calculated one, made by putting other elements into a structure from the Materials Project or the Crystallography Open Database and relaxing it with the learned potential PET-OMat"}, "values": {"magnetic_order": "ferromagnetic", "kind_of_order_is_decided_in_this_method": false, "net_moment_μB_per_formula_unit": 2.0, "magnetisation_T": 0.14, "site_moments_μB": {"Cu": 1.04, "O1": 0.07, "O2": 0.1}, "with_spin_orbit": {"sizes_of_spin_moments_μB": {"Cu": 1.04}, "net_spin_moment_μB_per_formula_unit": 2.0}, "without_it_on_the_same_k_points": {"sizes_of_spin_moments_μB": {"Cu": 1.04}, "net_spin_moment_μB_per_formula_unit": 2.0}, "list_of_orders": [{"order": "spins opposed in none of the Cu–Cu pairs at 4.74 Å and all at 8.40 Å", "energy_meV_per_magnetic_atom": -0.1}, {"order": "parallel spins", "energy_meV_per_magnetic_atom": 0}, {"order": "spins opposed in 1/3 of the Cu–Cu pairs at 4.74 Å and all at 8.40 Å", "energy_meV_per_magnetic_atom": 5.3}, {"order": "spins opposed in 2/3 of the Cu–Cu pairs at 4.74 Å and all at 8.40 Å", "energy_meV_per_magnetic_atom": 10.9}]}, "ground_state": {"method": "r²SCAN", "program": "dft", "energy_above_hull_meV_per_atom": 44}, "notes_on_the_results": {"notes": ["By their coarse meshes of k-points, the list's energies can be several meV off.", "The magnetic order is undecided, since the lowest states are too close to rank with confidence. One of them has opposed spins and no net moment, and the values are for another.", "No state is clearly lower than this one, of those found from six collinear starts. The list's distances and energies, per Cu, are from rougher runs with fewer k-points, on the structure relaxed from parallel spins. With the full k-points, and relaxed only where that promised a gain, the best other state lies 0.1 meV per Cu lower. That is so slight that parallel spins are shown by convention. The gap depends on the order: in r²SCAN and on the same k-points, another state, with opposed spins and no net moment, has a gap that is 0.08 eV wider. The list leaves out further states, from +11.1 up.", "Without a U, the gap in r²SCAN of a compound with moments on an open d shell can be several times too narrow."]}}